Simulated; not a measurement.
{"formula": "LaMnSb2", "space_group": "P4/nmm", "property": "Bader charges", "method": {"name": "r²SCAN+rVV10, with Bader's analysis of the density", "program": "our DFT code", "known_error": "In our tests on over 100 crystals, our DFT code's and VASP's mean charges of an element differed by 0.01 e in the median, and by about 0.3 e at most, in perchlorates, where our DFT code's match a calculation with all the electrons."}, "notes": ["Sites are numbered by element in the order of the structure's list, and are given only where an element's atoms differ by 0.05 e or more.", "A Bader charge is not an oxidation state: in a salt it's usually smaller, and in an alloy it also counts how the atoms share the space.", "Our own script averages the atoms' charges, and gives any maximum of the density on a bond between two like atoms of a non-metal or metalloid to those atoms.", "Electrons between the atoms, as in an electride, count as an atom's unless the density has a maximum there.", "The values leave out spin–orbit coupling.", "The remaining notes are on the crystal's structure and ground state.", "r²SCAN+rVV10 can give a metal moments that are too large, or that the real one lacks, and can choose the wrong order."], "caution": "The crystal's structure or ground state is in some doubt; see the notes after the results.", "structure": {"origin_choice": 2, "cell": {"a": 4.352, "c": 11.139}, "sites": [["La", "2c", 0.25, 0.25, 0.2713], ["Mn", "2a", 0.75, 0.25, 0], ["Sb", "2b", 0.75, 0.25, 0.5], ["Sb", "2c", 0.25, 0.25, 0.8393]], "relaxed_in": "r²SCAN+rVV10", "starting_structure": "a calculated one from the Open Quantum Materials Database"}, "values": {"mean_charges_e": {"La": 1.47, "Mn": 0.51, "Sb": -0.99}, "charges_of_unlike_sites_e": {"Sb1": -0.6, "Sb2": -1.38}, "mean_basin_volumes_Å3": {"La": 23.2, "Mn": 16.4, "Sb": 32.9}}, "ground_state": {"method": "r²SCAN+rVV10", "program": "our DFT code", "energy_above_hull_meV_per_atom": 16, "magnetic_order": "antiferromagnetic", "kind_of_order_is_decided_in_this_method": false}, "notes_on_the_results": {"notes": ["The remaining notes are on the crystal's structure and ground state.", "The magnetic order is undecided, since the lowest states are too close to rank with confidence."]}, "run_times": {"this_property": ["Our DFT code, r²SCAN+rVV10 single point with Bader charges (16 atoms, 256 k-points, spin-polarised): 37 s on 16 vCPUs (AMD EPYC)."]}}